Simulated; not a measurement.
{"formula": "Cs2CeI2Br4", "space_group": "I4/mmm", "property": "refractive index and optical absorption", "method": {"name": "r²SCAN with spin–orbit coupling, by independent particles, with the shift that would give HSE06's gap without the coupling, and without excitons, local fields or phonons", "program": "dft", "known_error": "In our tests it missed 15 measured gaps of compounds of Tl, Pb or Bi by 0.4 eV on average, mostly too low, and eight refractive indices were 4% too high."}, "notes": ["Each transition is smeared by 0.1 eV, which limits how well an onset is placed.", "The remaining notes are on the crystal's structure and ground state.", "r²SCAN leaves the 4f electron of trivalent Ce at the Fermi level, which can make an insulator a metal. A partly filled 4f shell has several states in r²SCAN, and a calculation can end in one that is up to 0.1 eV per atom above the lowest.", "With spin–orbit coupling a gap in r²SCAN+rVV10 is usually too narrow, so it needn't be nearer the real one than the gap without."], "caution": "Some of these results are doubtful; see the notes after them.", "values": {"refractive_index_at_long_wavelengths": 1.96, "electronic_permittivity": 3.83, "refractive_index_at_589_nm": 2.16, "refractive_index_at_589_nm_by_polarisation": {"across c": 2.08, "along c": 2.3}, "birefringence_at_long_wavelengths": 0.1, "birefringence_at_589_nm": 0.217, "abbe_number": null, "onset_of_direct_absorption_at_1_per_μm_eV": 2.24, "onset_above_band_gap_eV": 0.37, "onset_of_direct_absorption_at_10_per_μm_eV": 2.7, "direct_absorption_at_589_nm_per_μm": 0.41, "efficiency_of_an_ideal_solar_cell_0.5_μm_thick_by_direct_absorption_percent": 15.8}, "structure": {"cell": {"a": 7.985, "c": 11.313}, "sites": [["Cs", "4d", 0, 0.5, 0.25], ["Ce", "2a", 0, 0, 0], ["I", "4e", 0, 0, 0.2661], ["Br", "8h", 0.2455, 0.2455, 0]], "relaxed_in": "r²SCAN+rVV10", "starting_structure": "a calculated one from the Alexandria database"}, "ground_state": {"method": "r²SCAN+rVV10", "program": "dft", "energy_above_hull_meV_per_atom": 16, "magnetic_order": "none"}, "notes_on_the_results": {"notes": ["Every transition is moved up by 1.12 eV, which without the coupling would make the least direct gap 2.21 eV, as in HSE06. The coupling narrows r²SCAN's least direct gap by 0.22 eV, to 0.86 eV, which the shift makes 1.99 eV. It narrows r²SCAN's band gap by 0.22 eV, and the same change turns the 2.08 eV in HSE06 into 1.86 eV.", "The absorption at 589 nm is rough: near that height above the edge, a sum on this k-mesh without the coupling can give over three times the converged absorption. The absorption that is given below without the coupling is the converged one.", "Some polarisation reaches 1 per μm at 2.13 eV, and at 2.28 eV all of them do, a spread of 0.15 eV. By axis, it is first reached at 2.28 eV across c and 2.13 eV along c.", "Up to 9 eV, the mean ε₂, smoothed by 0.1 eV, has peaks of 2.5 at 3.0 eV, 1.4 at 4.0 eV, 1.7 at 5.7 eV and 2.1 at 6.6 eV.", "Light of 589 nm lies above the direct gap, so the index there is the real part of a complex one, which we haven't tested and which can change fast with the wavelength. The mean index rises by 0.2528 from 656 to 486 nm, for an Abbe number of 4.6, which doesn't count, since the crystal absorbs at or near those wavelengths.", "Sunlight (AM1.5G) offers 18.0 mA/cm² above the band gap of 1.86 eV, of which a film 500 nm thick on a mirror, with no reflection at its front, absorbs 11.1 by direct transitions. With only the radiative loss of a perfect absorber with that gap, a film's efficiency would be 15.8%. That is as uncertain as the absorption near the edge.", "Without the coupling, by the same functional and shift, absorption would reach 1 per μm at 2.36 eV, which is 0.28 eV above its band gap of 2.08 eV; the index at 589 nm would be 2.13; a film's efficiency would be 13.5%.", "The shift exceeds the unshifted direct gap with the coupling, so the strength of the absorption near the edge is uncertain. r²SCAN misplaces the f levels of Ce, so the transitions from or to them are unreliable.", "HSE06's own gap with the coupling is 1.73 eV, where this spectrum takes 1.86.", "The remaining notes are on the crystal's structure and ground state.", "At its size, the gap in r²SCAN+rVV10 is typically 20 to 40% too narrow, by our tests, and can be under half the real one.", "Its Ce comes out tetravalent, with no moment, which is doubtful in a compound without N, O, F or Cl: in our tests Ce was trivalent in all 30 such compounds that had a gap and a measured structure, though most of their formulas ask for that. So the real crystal, if it exists, may have moments on Ce, and then a narrower gap or none, whatever the method's usual error."]}, "run_times": {"this_property": ["r²SCAN single point, 2 runs (9 atoms): 7 s (3×3×3 k-mesh) and 12 s (5×5×5 k-mesh) on 4 vCPUs (AMD EPYC).", "r²SCAN single point with band energies, 2 runs (9 atoms, 3×3×3 k-mesh): 8 s (bands at 3 k-points) and 14 s (bands at 29 k-points) on 4 vCPUs (AMD EPYC).", "HSE06 single point with band energies (9 atoms, 75 k-points, bands at 4 k-points): 2.3 min on 16 vCPUs (AMD EPYC).", "r²SCAN+SOC single point with band energies (9 atoms, 3×3×3 k-mesh, with a search for the band edges over many further k-points): 10 s on 16 vCPUs (AMD EPYC).", "r²SCAN+SOC single point with independent-particle optics (9 atoms, 5×5×5 k-mesh, 15×15×15 k-mesh for the optics, 146 empty bands): 25 min on 32 vCPUs (AMD EPYC).", "r²SCAN single point with independent-particle optics (9 atoms, 5×5×5 k-mesh, 15×15×15 k-mesh for the optics, 119 bands): 49 s on 16 vCPUs (AMD EPYC).", "r²SCAN single point with independent-particle optics (9 atoms, 75 k-points, 119 bands, k·p interpolation between the k-points): 58 s on 4 vCPUs (AMD EPYC).", "Together these used 14 vCPU-hours."]}}